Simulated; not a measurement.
{"formula": "CuScSnTe3", "space_group": "Cmcm", "property": "Mössbauer parameters", "of": {"nucleus": "119Sn"}, "method": {"name": "r²SCAN+rVV10", "program": "dft", "known_error": "In our tests its isomer shifts missed 27 measured ones by 0.12 mm/s on average, and its splittings were typically a quarter off, and too large for tin(II)."}, "notes": ["The parameters are for atoms at rest. Velocities are for the γ ray of 23.87 keV. The splitting has the sign of eQVzz, for the excited level's tabulated quadrupole moment Q of −132 mb (Stone, IAEA, INDC(NDS)-0833, 2021).", "The isomer shift is against CaSnO₃ or SnO₂, from the density at the nucleus by a straight line that is fitted to the measured shifts of 27 sites. How well it ranks similar crystals hasn't been tested.", "Spin–orbit coupling is left out, which can move the gradients at and beside Sn and Te. In our tests it moved some heavy elements' by next to nothing, and Bi's in Bi₂Se₃ by over half.", "The remaining notes are on the crystal's structure and ground state.", "r²SCAN+rVV10 puts Cu's and Ag's filled d levels too high, so such a compound's gap is typically 0.6 to 1.1 eV too narrow, and can close.", "With spin–orbit coupling a gap in r²SCAN+rVV10 is usually too narrow, so it needn't be nearer the real one than the gap without."], "values": {"sites": {"Sn": {"isomer_shift_mm_per_s": 3.7, "quadrupole_splitting_mm_per_s": 0.39, "Vzz_1e21_V_per_m2": -4.38, "asymmetry": 0.71, "Vzz_axis": "along a"}}}, "structure": {"cell": {"a": 4.147, "b": 14.167, "c": 10.707}, "sites": [["Cu", "4c", 0, 0.4711, 0.25], ["Sc", "4a", 0, 0, 0], ["Sn", "4c", 0, 0.766, 0.25], ["Te", "4c", 0, 0.084, 0.25], ["Te", "8f", 0, 0.3589, 0.0581]], "relaxed_in": "r²SCAN+rVV10", "starting_structure": "a calculated one from the Open Quantum Materials Database"}, "ground_state": {"method": "r²SCAN+rVV10", "program": "dft", "energy_above_hull_meV_per_atom": 46, "magnetic_order": "none"}, "notes_on_the_results": {"notes": ["By Löwdin's projections, Sn's valence shell holds 1.93 s and 1.79 p electrons, of which the p orbital along the axis of Vzz holds 0.62 electrons, and the two across it 0.58 each on average. These counts move charge from anions to cations, so they compare only between sites with like neighbours, and to about 0.03 electron. In our tests an imbalance of under 0.2 electron followed the gradient poorly. In a few test crystals an s electron was worth about +3.6 mm/s of shift, and a p electron −0.4."]}, "run_times": {"this_property": ["r²SCAN+rVV10 single point with electric field gradients (12 atoms, 144 k-points): 36 s on 4 vCPUs (AMD EPYC).", "r²SCAN+rVV10 single point (12 atoms, 144 k-points): 37 s on 4 vCPUs (AMD EPYC).", "Together these used 4.9 vCPU-minutes."]}}